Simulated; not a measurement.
{"formula": "Mn3V(PO4)6", "space_group": "R3", "property": "plasma frequency and Fermi velocity", "method": {"name": "r²SCAN+U (U = 1.7 eV on Mn and 1 eV on V)", "program": "The DFT code and BoltzTraP2 26.3.1", "known_error": "In our tests on 28 metals, its plasma frequencies missed the measured ones by 13% in the median and were mostly too high, most of all in the magnets Fe and FeSn, at 1.7 and 2.6 times the measured."}, "notes": ["BoltzTraP2 interpolated the bands from 1922 irreducible k-points. The sums over the Fermi surface are at 300 K, without spin–orbit coupling. The plasma frequency is Drude's, unscreened. All electrons are taken to have one mean free path λ, which isn't calculated. Correlations that make electrons heavier are left out.", "These figures depend on the U, and this method can leave a real Mott insulator metallic.", "These are the figures of the magnetic order that is given, and can change much with that order.", "The remaining notes are on the crystal's structure and ground state.", "r²SCAN+U can choose the wrong magnetic order, or give one to a crystal that really has none."], "caution": "The crystal's structure or ground state is in some doubt; see the notes after the results.", "structure": {"cell": {"a": 8.129, "c": 21.41}, "sites": [["Mn", "3a", 0, 0, 0], ["Mn", "3a", 0, 0, 0.2139], ["Mn", "3a", 0, 0, 0.5069], ["V", "3a", 0, 0, 0.7212], ["P", "9b", 0.0015, 0.2858, 0.6087], ["P", "9b", 0.0026, 0.7211, 0.1108], ["O", "9b", -0.019, 0.8076, 0.7704], ["O", "9b", 0.0884, 0.2207, 0.264], ["O", "9b", 0.0822, 0.2172, 0.5562], ["O", "9b", 0.0065, 0.8134, 0.0487], ["O", "9b", 0.1985, 0.7473, 0.8304], ["O", "9b", 0.1478, 0.4798, 0.3366], ["O", "9b", 0.1374, 0.4991, 0.6141], ["O", "9b", 0.2016, 0.7549, 0.1229]], "relaxed_in": "r²SCAN+U (U = 1.7 eV on Mn and 1 eV on V)", "starting_structure": "a calculated one from the Materials Project"}, "values": {"plasma_frequency_eV": 0.4, "rms_fermi_velocity_1e5_m_per_s": 0.4, "resistivity_times_mean_free_path_1e-16_ohm_m2": 132, "lowest_plasma_frequency_eV": 0.33, "highest_plasma_frequency_eV": 0.51, "resistivity_times_mean_free_path_along_best_axis_1e-16_ohm_m2": 87.8, "resistivity_times_mean_free_path_along_worst_axis_1e-16_ohm_m2": 177, "spin_polarisation_of_current_percent": 98}, "ground_state": {"method": "r²SCAN+U", "program": "dft", "energy_above_hull_meV_per_atom": 56, "magnetic_order": "ferrimagnetic", "kind_of_order_is_decided_in_this_method": false}, "notes_on_the_results": {"notes": ["The plasma frequency is 0.33 eV in the ab plane and 0.51 along c, with a root mean square of 0.40.", "The resistivity times λ is 177 × 10⁻¹⁶ Ω m² in the ab plane and 87.8 along c, with a harmonic mean of 132.", "The mean plasma frequency is 0.40 eV for the majority spin and 0.04 eV for the minority spin, which add in squares. In these sums the two spins have 0.46 and 0.00 states per eV and atom. With one relaxation time, the current's spin polarisation is 98%, in favour of the majority spin.", "The remaining notes are on the crystal's structure and ground state.", "The crystal's relaxation moved far from the starting structure.", "The magnetic order is undecided, since the lowest states are too close to rank with confidence.", "The ground state's Fermi level lies less than 0.1 eV below a gap of about 1.8 eV, with 1 hole between them for every 34 atoms. A functional without exact exchange, or a high symmetry, can spread out a carrier that the real crystal traps.", "The crystal comes out as a metal with its U, which suits insulators: a U favours moments, and an order of charges or orbitals that would open a gap can be missed."]}, "run_times": {"this_property": ["r²SCAN+U single point with band energies, 12 runs (34 atoms, 6×6×6 k-mesh, spin-polarised): from 3.1 min (bands at 112 k-points) to 5.4 min (bands at 384 k-points) on 16 vCPUs (AMD EPYC), summing to 56 min.", "BoltzTraP2, band interpolation and Boltzmann transport, 4 runs (34 atoms, 17 bands): from 5 s (112 irreducible k-points) to 21 s (1,922 irreducible k-points) on 4 vCPUs (AMD EPYC), summing to 39 s.", "Together these used 15 vCPU-hours."]}}